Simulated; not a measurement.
{"formula": "C18H16Cl2", "space_group": "P-1", "property": "band gap", "method": {"name": "HSE06, without phonons or spin–orbit coupling, but for the values that name the coupling", "program": "dft", "known_error": "In our tests on crystals of molecules or rare-gas atoms, HSE06's gap was 2 to 4.6 eV narrower than our G₀W₀'s and 3.8 narrower than one measured band gap, though 0.3 above one edge of absorption."}, "notes": ["Coordinates of k are in the reciprocal axes of the conventional cell."], "values": {"band_gap_eV": 4.05, "gap_type": "indirect", "valence_top_at": "zone-boundary point k = (0, 0.5, 0.5)", "conduction_bottom_at": "zone-boundary point k = (0.5, 0, 0.5)", "least_direct_gap_eV": 4.16, "least_direct_gap_at": "zone-boundary point k = (0.5, 0.5, 0)", "band_gap_with_spin_orbit_eV": 4.05}, "structure": {"cell": {"a": 5.59, "b": 8.131, "c": 8.251, "alpha": 69.98, "beta": 81.96, "gamma": 83.56}, "sites": [["C", "2i", 0.0774, 0.2381, 0.3428], ["C", "2i", 0.0751, 0.4165, 0.3166], ["C", "2i", 0.0932, 0.2725, 0.8059], ["C", "2i", 0.1058, 0.467, 0.769], ["C", "2i", 0.104, 0.8261, 0.7136], ["C", "2i", 0.2864, 0.5323, 0.8256], ["C", "2i", 0.2865, 0.711, 0.7972], ["C", "2i", 0.3281, 0.1661, 0.8321], ["C", "2i", 0.3882, 0.0523, 0.9847], ["H", "2i", 0.0311, 0.7794, 0.0764], ["H", "2i", 0.0138, 0.2547, 0.6994], ["H", "2i", 0.1039, 0.9655, 0.6914], ["H", "2i", 0.2158, 0.4658, 0.3624], ["H", "2i", 0.2211, 0.1494, 0.4073], ["H", "2i", 0.2518, 0.041, 0.0948], ["H", "2i", 0.4288, 0.4431, 0.8916], ["H", "2i", 0.4296, 0.7607, 0.84], ["Cl", "2i", 0.4699, 0.7999, 0.3562]], "relaxed_in": "r²SCAN+rVV10", "starting_structure": "a measured one from the Crystallography Open Database"}, "ground_state": {"method": "r²SCAN+rVV10", "program": "dft", "energy_above_hull_meV_per_atom": 159, "band_gap_eV": 3.24, "magnetic_order": "none"}, "notes_on_the_results": {"notes": ["Spin–orbit coupling doesn't change the gap in r²SCAN on this structure, and so is taken not to change HSE06's."]}, "run_times": {"this_property": ["HSE06 single point with band energies (36 atoms, 18 k-points, bands at 7 k-points): 17 s on 16 vCPUs (AMD EPYC).", "r²SCAN single point, 2 runs (36 atoms): 7 s (36 k-points) and 12 s (112 k-points) on 16 vCPUs (AMD EPYC).", "r²SCAN single point with band energies, 3 runs (36 atoms, 36 k-points): from 8 s (bands at 30 k-points) to 10 s (bands at 137 k-points) on 16 vCPUs (AMD EPYC), summing to 27 s.", "r²SCAN+SOC single point with band energies (36 atoms, 36 k-points, with a search for the band edges over many further k-points): 17 s on 16 vCPUs (AMD EPYC).", "Together these used 21 vCPU-minutes.", "Of these, the runs added for a study of the band edges with spin–orbit coupling (methods run: r²SCAN, r²SCAN+SOC) used 17 vCPU-minutes.", "A calculation may also rest on runs that weren't added for it."]}}